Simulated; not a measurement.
{"formula": "AgCd2InS4", "space_group": "Cm", "property": "lattice thermal conductivity", "of": {"temperature_K": 300}, "method": {"name": "the phonons' Boltzmann equation with three-phonon, four-phonon and isotope scattering, and wave-like tunnelling between branches, on forces from r²SCAN+rVV10", "program": "The DFT code, phono3py 4.13 and FourPhonon 1.3, with our own scripts for the force constants", "known_error": "In our test of r²SCAN near 300 K on 44 crystals that are bonded in three dimensions, it lay typically 13% above single crystals' measured values and 50% above polycrystals', and one in ten was off by a factor of 2."}, "notes": ["The crystal is taken as perfectly ordered, and any mixing of its elements on one kind of site, as in a solid solution, would usually lower the conductivity, and greatly if their masses differ widely.", "The conductivity is a mean over directions, for the perfect lattice as it is at 0 K, whether or not that survives to this temperature.", "The force constants were fitted to the forces in 178 randomly displaced supercells, with Born charges found by perturbation theory with r²SCAN.", "The strongest bonds set the cubic forces' share, which says little of a loosely held atom.", "The carriers' medians are weighted by the heat that each mode carries, and that of the free path needn't be the product of the other two. These medians follow whichever modes still carry the heat, so more scattering can raise them.", "Branches are counted from the lowest at each wavevector.", "The phonons' mesh has 1,350 wavevectors, and a listed mode's share of the heat is that of all its equivalent wavevectors together. The modes nearest Γ also stand for the longer waves that the mesh misses, so their shares, and those of the lowest frequencies, depend on the mesh. The four-phonon rates are sampled at random, so the lifetime and share of a mode that is scattered mostly that way can be far off.", "Tunnelling between branches is in the conductivity, and is left out of the shares of the heat and of the medians.", "The grains' walls are taken to scatter every phonon. The values by axis within one grain have the bulk crystal's tunnelling.", "An element's sites are numbered in the order in which the structure lists them.", "Wavevectors q are in the reciprocal axes of the conventional cell.", "The remaining notes are on the crystal's structure and ground state.", "r²SCAN+rVV10 puts Cu's and Ag's filled d levels too high, so such a compound's gap is typically 0.6 to 1.1 eV too narrow, and can close."], "structure": {"cell": {"a": 15.053, "b": 4.11, "c": 7.151, "beta": 116.96}, "sites": [["Ag", "2a", 0, 0, 0], ["Cd", "2a", 0.2413, 0, 0.5728], ["Cd", "2a", 0.7507, 0, 0.0965], ["In", "2a", 0.4919, 0, 0.5238], ["S", "2a", 0.1868, 0, 0.1893], ["S", "2a", 0.4279, 0, 0.7795], ["S", "2a", 0.6784, 0, 0.6935], ["S", "2a", 0.9433, 0, 0.2934]], "relaxed_in": "r²SCAN+rVV10", "starting_structure": "a calculated one from the Materials Project"}, "values": {"conductivity_W_per_m_K": 1.1, "conductivity_by_axis_W_per_m_K": {"a": 0.91, "b": 1.5, "c": 0.93}, "isotopically_pure_conductivity_W_per_m_K": 1.1, "conductivity_in_100_nm_grains_W_per_m_K": 0.94, "conductivity_by_axis_within_one_100_nm_grain_W_per_m_K": {"a": 0.79, "b": 1.3, "c": 0.77}, "frequency_below_which_heat_is_carried_in_100_nm_grains_cm-1": {"50%": 49, "90%": 118}, "percent_of_heat_by_the_lowest_three_branches_in_100_nm_grains": 32, "lattice_thermal_diffusivity_mm2_per_s": 0.71, "isochoric_heat_capacity_MJ_per_m3_K": 1.56, "heat_carriers": {"median_free_path_nm": 6.6, "median_speed_km_per_s": 1.4, "median_lifetime_ps": 5.2, "percent_of_heat_capacity_that_carries_half_the_heat": 3.7}, "frequency_below_which_heat_is_carried_cm-1": {"50%": 45, "90%": 111}, "percent_of_heat_by_frequency_cm-1": {"0 to 20": 24, "20 to 40": 19, "40 to 60": 25, "60 to 80": 12, "80 to 100": 7, "100 to 120": 5, "120 to 140": 4, "over 140": 4}, "percent_of_heat_by_branch": {"1": 13, "2": 19, "3": 8, "4": 10, "5": 7, "6": 5, "7 to 24": 37}, "modes_that_carry_the_most_heat": [{"branch": 2, "at": "q = (0, 1/15, 0)", "equivalent_wavevectors": 2, "frequency_cm-1": 9, "speed_km_per_s": 1.7, "lifetime_ps": 140, "percent_of_heat": 2.5}, {"branch": 1, "at": "q = (0, 1/15, 0)", "equivalent_wavevectors": 2, "frequency_cm-1": 8, "speed_km_per_s": 1.5, "lifetime_ps": 170, "percent_of_heat": 2.4}, {"branch": 2, "at": "q = (1/5, 0, −1/9)", "equivalent_wavevectors": 2, "frequency_cm-1": 9, "speed_km_per_s": 1.6, "lifetime_ps": 120, "percent_of_heat": 1.7}, {"branch": 1, "at": "q = (0, 0, 1/9)", "equivalent_wavevectors": 2, "frequency_cm-1": 9, "speed_km_per_s": 1.5, "lifetime_ps": 87, "percent_of_heat": 1.2}, {"branch": 2, "at": "q = (0, 0, 1/9)", "equivalent_wavevectors": 2, "frequency_cm-1": 10, "speed_km_per_s": 1.8, "lifetime_ps": 65, "percent_of_heat": 1.1}, {"branch": 1, "at": "q = (0, 1/15, 1/9)", "equivalent_wavevectors": 4, "frequency_cm-1": 12, "speed_km_per_s": 1.5, "lifetime_ps": 48, "percent_of_heat": 1.1}, {"branch": 1, "at": "q = (1/5, 1/15, 0)", "equivalent_wavevectors": 4, "frequency_cm-1": 10, "speed_km_per_s": 1.5, "lifetime_ps": 50, "percent_of_heat": 1.1}, {"branch": 3, "at": "q = (1/5, 0, 0)", "equivalent_wavevectors": 2, "frequency_cm-1": 22, "speed_km_per_s": 4.2, "lifetime_ps": 10, "percent_of_heat": 1.0}], "heat_capacity_weighted_anharmonic_linewidth_percent_of_frequency": 3.3, "that_linewidth_without_four_phonon_scattering_percent": 1.9, "cubic_forces_at_classical_thermal_displacements_percent_of_harmonic": 24, "four_phonon_percent_of_heat_carrying_phonons_scattering": 37, "tunnelling_percent_of_conductivity": 10}, "ground_state": {"method": "r²SCAN+rVV10", "program": "dft", "energy_above_hull_meV_per_atom": 27, "magnetic_order": "none"}, "notes_on_the_results": {"notes": ["The conductivity would be 81% higher without four-phonon scattering, and 2% lower in the relaxation-time approximation. The rise without four-phonon scattering is more than those collisions' share suggests, partly since it rests on modes with little other scattering, which are sampled coarsely.", "Our own correction for the longest sound waves, which phono3py's mesh samples poorly, gives 8% of the conductivity.", "Tunnelling isn't calculated again for the mean values without four-phonon scattering, with one isotope of each element and in grains, but is held at 0.11 W/(m K).", "By the fitted force constants, the lowest optical mode at Γ is 23 cm⁻¹, moving the atoms mostly along b, with 61% of its kinetic energy on Ag, 23% on Cd (13% on Cd2) and 16% on S (10% on S2); and the lowest mode of the waves that double the cell, at the zone-boundary point q = (1, 0, 0), is 20 cm⁻¹, moving the atoms mostly along b, with 80% of its kinetic energy on Ag and 17% on S (16% on S2). Under 40 cm⁻¹ the fit can be off by tens of cm⁻¹, and can hide a weak instability.", "A separate calculation of its harmonic spectrum, by frozen waves, found no imaginary mode at its own wavevectors."]}, "run_times": {"this_property": ["Drawing of randomly displaced supercells: 1 s on 4 vCPUs (Intel Xeon).", "r²SCAN+rVV10 single point, 142 runs: from 6 s (24 atoms, 16 k-points) to 37 s (40 atoms, 24 k-points) on 16 vCPUs, summing to 32 min.", "r²SCAN+rVV10 single point, 40 runs (24 atoms): from 13 s (2×2×2 k-mesh) to 29 s (12 k-points) on 4 vCPUs (AMD EPYC), summing to 14 min.", "r²SCAN DFPT permittivity and Born charges with their ground state (8 atoms, 192 k-points, further k-points of its own for the field's response): 6 s on one H100 GPU.", "phono3py and FourPhonon, phonon Boltzmann transport with three-phonon scattering and randomly sampled four-phonon processes, after a fit of force constants to given forces (8 atoms, 1,350 three-phonon q-points): 5.6 min on 16 vCPUs (AMD EPYC).", "Together these used 11 vCPU-hours and 6 s of an H100."]}}